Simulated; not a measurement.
{"step": "Mo(CH3C(CH2)(CH3)N)((CH3)3CN)* → Mo((CH3)3CN)* + CH3C(CH2)(CH3)N*", "face": "Mo(321)", "about": "Part of a network of reactions for the thermal atomic layer deposition of Mo on itself. The slab was cut from the crystal at rev-vdW-DF2's lattice (a = 3.149 Å), and is 8.2 Å thick, with its lowest 45% of atoms held. It has narrow (110) terraces, between close-packed steps. In rev-vdW-DF2's tests of this slab with Cl, CO and an adatom, a finer k-mesh than the energies' moved an energy of adsorption by up to 0.02 eV (0.9%), a wider cell (where the site was the same) by 0.010 eV (0.5%), and more held layers by 0.007 eV (0.4%), where the percentages are of those energies' mean size.", "method": "Plane-wave PAW DFT in our DFT code. rev-vdW-DF2 made the structures and vibrations, from starts that learned potentials proposed, and r²SCAN+rVV10, optB88-vdW and RPBE are single points on those structures. optB88-vdW is close kin to rev-vdW-DF2, so their agreement shows little, and RPBE has no dispersion, so it binds large fragments too weakly. A star marks what is adsorbed. Each fragment is alone in its cell on a clean face, where a film that grows is crowded and rough. Energies are electronic, with no zero-point energy unless they say so. The slab is Mo99, with its lowest 45 atoms held, in a cell of 1.67 nm² by 27.5 Å, with a dipole correction. Its k-mesh is 2×2 shifted for structures and 2×2 shifted for energies, which are extrapolated from a Gaussian smearing of 0.2 eV. Each energy had a search for lower electronic states. rev-vdW-DF2's also tested for a magnet, and the other methods have spin only where it found one. Wavenumbers are with the slab held still, so by the reduced mass the stretch of a bond to one of its atoms is too low, by up to about half where that atom is much the lighter. Reactants and products are each at their lowest found, and apart, from runs that aren't among those timed here. Atoms count as bonded within 1.22 times the sum of their covalent radii plus 0.1 Å, and hollows of different stacking aren't told apart.", "search": "The learned potential PET-MAD began 18 scans and 40 guesses with the bonds half made, and refined the lowest, which it also tried at 24 other places. Another learned potential climbed from 32 copies of the lowest tops. DFT tried 1 of the lowest paths, and a lower one may exist. Moves between sites and conformers are taken to be faster than the step. One calculator jumped between all these structures, which is the likely cause of any warning on its trajectory's energy.", "known_errors": ["Against 15 barriers of small molecules on Ru, Rh, Ir and NiAl, derived from measurements (three are those of functionals that match molecular beams, one of them RPBE), the mean absolute error was 0.41 eV (46% of the mean size) in rev-vdW-DF2, 0.50 (55%) in r²SCAN+rVV10, 0.35 (39%) in optB88-vdW and 0.16 (18%) in RPBE. On average rev-vdW-DF2 put the 7 from the gas 0.56 eV (77%) too low, the 5 splittings on the surface 0.29 eV (31%) too low and the 3 recombinations 0.28 eV (22%) too high. In rev-vdW-DF2, 29 differences between them of over 0.2 eV (0.87 on average) were 58% off, and 86% had the right sign. So rev-vdW-DF2 missed our pass mark (0.2 eV and 25%, with differences under 50% off and 85% right in sign). RPBE met it. Trends between faces are barely tested. No measured case had a halogen, a precursor or a large ligand, or was on Mo or a silicide.", "In all 26 whole reactions that were checked against tabulated enthalpies (of metal halides, carbonyls and RuO₄), all four methods put the way from the gaseous precursor to the film too far uphill, by a mean 1.6 to 1.9 eV a molecule (47% to 57% of the mean size). Their spread doesn't show this error, and how it's shared among the steps is unknown.", "A random 162 steps were searched again on PET-MAD alone, about three times as hard and from another seed. In rev-vdW-DF2 its top was over 0.1 eV lower (about 14% of a typical barrier) in 24, and that much higher in 11. Only 10 of the lower ones were converged saddles that lead to the products, and those were at most 0.5 eV lower.", "As a test of the program alone, VASP made r²SCAN+rVV10 single points on the same structures for 1099 steps of smaller fragments without spin. Its barriers differed from our DFT code's by a mean 0.004 eV (0.6% of their mean size), and by at most 0.03."], "outcome": "The top is a saddle that was converged on DFT's forces, with a negative curvature along its mode. DFT relaxations from its two sides gave the structures before and after it. Those could stop at 0.05 eV/Å, so either may be a shelf and no true minimum.", "top_above_the_reactants_eV": {"rev-vdW-DF2": 1.45, "r²SCAN+rVV10": 1.52, "optB88-vdW": 1.48, "RPBE": 1.63, "range": "0.18 eV, 12% of their mean size (0.07 eV without RPBE)"}, "reaction_energy_eV": {"rev-vdW-DF2": 0.29, "r²SCAN+rVV10": 0.3, "optB88-vdW": 0.3, "RPBE": 0.3, "range": "0.01 eV, 3% of their mean size (0.01 eV without RPBE)", "signs": "agree"}, "rates": {"about": "By transition-state theory, at kT/h over the highest in free energy of the top and the two sides, with no tunnelling, diffusion or count of equivalent paths. Where two fragments meet, a constant is per site, and is to be multiplied by both coverages. The adsorbate's atoms vibrate harmonically on a rigid slab, with imaginary modes and those under 50 cm⁻¹ raised to that, which understates the entropy of what is loosely bound.", "°C": [200, 300, 400], "forward": {"rev-vdW-DF2_zero_point_change_to_the_top_eV": -0.05, "rev-vdW-DF2_prefactor_over_the_top_at_300_°C_per_s": "6.2e+12", "log10_rate_constant_per_s": {"rev-vdW-DF2": [-2.2, 0.4, 2.3], "r²SCAN+rVV10": [-2.9, -0.1, 1.8], "optB88-vdW": [-2.5, 0.2, 2.1], "RPBE": [-4.2, -1.2, 0.9], "range": [2.0, 1.6, 1.4], "range_without_RPBE": [0.7, 0.5, 0.5]}}, "backward": {"rev-vdW-DF2_zero_point_change_to_the_top_eV": -0.03, "rev-vdW-DF2_prefactor_over_the_top_at_300_°C_per_s": "2.9e+12", "log10_rate_constant_per_s": {"rev-vdW-DF2": [0.4, 2.5, 4.0], "r²SCAN+rVV10": [-0.2, 2.1, 3.6], "optB88-vdW": [0.2, 2.4, 3.9], "RPBE": [-1.4, 1.1, 2.8], "range": [1.8, 1.4, 1.2], "range_without_RPBE": [0.6, 0.4, 0.4]}}}, "in_rev-vdW-DF2": {"apart": {"Mo(CH3C(CH2)(CH3)N)((CH3)3CN)*": "Mo to 6 Mo; C to 2 Mo; H to 1 Mo; N to 3 Mo; N to 2 Mo", "Mo((CH3)3CN)*": "Mo to 6 Mo; N to 2 Mo", "CH3C(CH2)(CH3)N*": "C to 2 Mo; H to 1 Mo; N to 3 Mo"}, "along_the_path": {"before": {"eV_against_the_top_on_the_structures_mesh": -0.56, "parting_Mo1–N14_Å": 2.07, "bonded": "Mo to 6 Mo; C to 2 Mo; N to 2 Mo (×2)"}, "top": {"eV_against_the_top_on_the_structures_mesh": 0.0, "parting_Mo1–N14_Å": 2.49, "bonded": "Mo to 7 Mo; C to 3 Mo; H to 1 Mo; N to 3 Mo; N to 2 Mo"}, "after": {"eV_against_the_top_on_the_structures_mesh": -0.34, "parting_Mo1–N14_Å": 3.39, "bonded": "Mo to 6 Mo; C to 3 Mo; H to 1 Mo; C to 1 Mo; N to 3 Mo; N to 2 Mo"}}, "at_the_top": {"bonds_to_the_slab_Å": {"Mo1–Mo(s)": [2.33, 2.74, 2.78, 2.85, 2.92, 3.31, 3.46], "C2–Mo(s)": [2.41, 2.48, 2.54], "H3–Mo(s)": [2.12], "N14–Mo(s)": [2.1, 2.18, 2.31], "N28–Mo(s)": [2.08, 2.1]}, "own_bonds_Å": {"C2–C5": 1.59, "C5–C6": 1.53, "C5–C10": 1.53, "Mo1–N14": 2.49, "C5–N14": 1.52, "C15–C19": 1.53, "C19–C20": 1.53, "C19–C24": 1.54, "Mo1–N28": 2.15, "C19–N28": 1.49}, "bader_charge_e": -1.87, "bader_charges_e": {"Mo1": 0.5, "C2": -0.46, "C5": 0.32, "C6": -0.01, "C10": 0.01, "N14": -1.21, "C15": 0.01, "C19": 0.34, "C20": 0.02, "C24": 0.01, "N28": -1.23}, "work_function_eV": {"clean": 4.46, "with_it": 3.87}, "d_band_centre_of_the_bonded_atoms_when_clean_eV": -0.19, "largest_move_of_a_slab_atom_Å": 0.2, "wavenumbers_cm-1": "75i 58 61 74 108 116 128 156 187 196 205 214 218 224 227 238 251 269 289 306 362 366 373 422 473 482 487 502 517 531 578 714 761 773 892 897 902 905 907 923 965 988 1004 1006 1066 1122 1144 1153 1196 1201 1201 1325 1338 1340 1347 1352 1368 1410 1412 1414 1416 1422 1426 1435 1439 1440 1449 2520 2876 2893 2901 2906 2921 2931 2958 2970 2972 2986 2988 2993 2997 2998 3005 3010", "structure_Å": "Mo1 0.00 0.00 0.65; C2 -4.42 0.89 1.53; H3 -4.04 1.90 1.90; H4 -5.25 0.67 2.23; C5 -3.21 -0.11 1.81; C6 -2.26 0.52 2.83; H7 -1.41 -0.17 3.00; H8 -1.87 1.48 2.46; H9 -2.76 0.68 3.79; C10 -3.71 -1.45 2.35; H11 -4.15 -1.32 3.35; H12 -4.46 -1.90 1.69; H13 -2.86 -2.15 2.43; N14 -2.47 -0.30 0.50; C15 0.33 -2.62 3.62; H16 0.20 -3.57 3.08; H17 0.53 -2.85 4.68; H18 -0.62 -2.06 3.57; C19 1.49 -1.82 3.01; C20 1.67 -0.48 3.75; H21 0.75 0.13 3.69; H22 2.49 0.09 3.31; H23 1.89 -0.66 4.81; C24 2.78 -2.64 3.12; H25 2.67 -3.60 2.59; H26 3.63 -2.10 2.66; H27 3.03 -2.84 4.17; N28 1.19 -1.53 1.58; Mo(s) 2.43 0.95 -1.38; Mo(s) -2.27 -1.75 -1.29; Mo(s) 0.11 -0.46 -1.62; Mo(s) 0.40 2.51 -0.64; Mo(s) -1.96 1.32 -0.73; Mo(s) 0.24 -2.73 0.15; Mo(s) 2.60 -1.19 0.08; Mo(s) -4.30 -0.09 -0.67; Mo(s) -6.32 1.42 0.03; Mo(s) -3.93 2.87 0.01"}}, "notes": ["Whatever has over nine atoms other than H is in a wider cell than the rest. Each energy is taken against its own cell's clean slab."], "run_times": ["a search for a fragment's poses with the learned potential PET-MAD (127 atoms): 1,759 s on 16 vCPUs (Intel Xeon).", "a search for a step's saddles with the learned potential PET-MAD (127 atoms): 2,351 s on 16 vCPUs (AMD EPYC).", "rev-vdW-DF2 search for a saddle and its ends in our DFT code, with the learned potential PET-MAD choosing the steps (127 atoms): 2,020 s on 16 vCPUs (AMD EPYC).", "rev-vdW-DF2 relaxation of a slab in our DFT code (99 atoms): 82 s on 16 vCPUs (AMD EPYC).", "rev-vdW-DF2 single point on a slab in our DFT code, with a search for lower electronic states, 3 runs (99 to 127 atoms): 55 to 866 s each on 16 vCPUs (AMD EPYC).", "r²SCAN+rVV10 single point on a slab in our DFT code, with a search for lower electronic states, 2 runs (99 to 127 atoms): 239 to 638 s each on 16 vCPUs (AMD EPYC, Intel Xeon).", "optB88-vdW single point on a slab in our DFT code, with a search for lower electronic states, 2 runs (99 to 127 atoms): 105 to 485 s each on 16 vCPUs (AMD EPYC, Intel Xeon).", "RPBE single point on a slab in our DFT code, with a search for lower electronic states, 2 runs (99 to 127 atoms): 40 to 64 s each on 16 vCPUs (AMD EPYC).", "searches for saddles and their ends with a learned potential, and not DFT (127 atoms): 26 s on one shared H100.", "rev-vdW-DF2 force constants of an adsorbate by finite differences in our DFT code, 5 runs (127 atoms): 1,188 to 2,072 s each on 16 vCPUs (AMD EPYC)."]}